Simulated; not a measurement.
{"formula": "AgIn4AlTe8", "space_group": "P-42m", "property": "lattice thermal conductivity", "of": {"temperature_K": 300}, "method": {"name": "the phonons' Boltzmann equation with three-phonon, four-phonon and isotope scattering, and wave-like tunnelling between branches, on forces from r²SCAN+rVV10", "program": "The DFT code, phono3py 4.13 and FourPhonon 1.3, with our own scripts for the force constants", "known_error": "In our test of r²SCAN near 300 K on 44 crystals that are bonded in three dimensions, it lay typically 13% above single crystals' measured values and 50% above polycrystals', and one in ten was off by a factor of 2."}, "notes": ["In and Al are ordered here on sites with like surroundings, over which a real sample may mix them at random. The conductivity is the ordered model's. Scattering by disorder is left out, so the disordered alloy's may be several times lower, above all where it mixes unlike masses.", "The conductivity is a mean over directions, for the perfect lattice as it is at 0 K, whether or not that survives to this temperature.", "The force constants were fitted to the forces in 100 randomly displaced supercells, with Born charges found by perturbation theory with r²SCAN.", "The strongest bonds set the cubic forces' share, which says little of a loosely held atom.", "The carriers' medians are weighted by the heat that each mode carries, and that of the free path needn't be the product of the other two. These medians follow whichever modes still carry the heat, so more scattering can raise them.", "Branches are counted from the lowest at each wavevector.", "The phonons' mesh has 605 wavevectors, and a listed mode's share of the heat is that of all its equivalent wavevectors together. The modes nearest Γ also stand for the longer waves that the mesh misses, so their shares, and those of the lowest frequencies, depend on the mesh. The four-phonon rates are sampled at random, so the lifetime and share of a mode that is scattered mostly that way can be far off.", "Tunnelling between branches is in the conductivity, and is left out of the shares of the heat and of the medians.", "An element's sites are numbered in the order in which the structure lists them.", "Wavevectors q are in the reciprocal axes of the conventional cell.", "The values leave out spin–orbit coupling.", "The remaining notes are on the crystal's structure and ground state.", "r²SCAN+rVV10 puts Cu's and Ag's filled d levels too high, so such a compound's gap is typically 0.6 to 1.1 eV too narrow, and can close.", "With spin–orbit coupling a gap in r²SCAN+rVV10 is usually too narrow, so it needn't be nearer the real one than the gap without."], "values": {"conductivity_W_per_m_K": 1.8, "conductivity_by_axis_W_per_m_K": {"a": 2.1, "b": 2.1, "c": 1.1}, "isotopically_pure_conductivity_W_per_m_K": 1.8, "conductivity_in_100_nm_grains_W_per_m_K": 1.2, "conductivity_by_axis_within_one_100_nm_grain_W_per_m_K": {"a": 1.4, "b": 1.4, "c": 0.62}, "frequency_below_which_heat_is_carried_in_100_nm_grains_cm-1": {"50%": 30, "90%": 57}, "percent_of_heat_by_the_lowest_three_branches_in_100_nm_grains": 52, "lattice_thermal_diffusivity_mm2_per_s": 1.5, "isochoric_heat_capacity_MJ_per_m3_K": 1.17, "heat_carriers": {"median_free_path_nm": 34, "median_speed_km_per_s": 1.2, "median_lifetime_ps": 26, "percent_of_heat_capacity_that_carries_half_the_heat": 1.3}, "frequency_below_which_heat_is_carried_cm-1": {"50%": 25, "90%": 51}, "percent_of_heat_by_frequency_cm-1": {"0 to 10": 13, "10 to 20": 23, "20 to 30": 26, "30 to 40": 17, "40 to 50": 10, "50 to 60": 6, "60 to 70": 2, "over 70": 3}, "percent_of_heat_by_branch": {"1": 26, "2": 21, "3": 18, "4": 6, "5": 5, "6": 3, "7 to 42": 21}, "modes_that_carry_the_most_heat": [{"branch": 3, "at": "q = (1/11, 0, 0)", "equivalent_wavevectors": 4, "frequency_cm-1": 13, "speed_km_per_s": 2.7, "lifetime_ps": 88, "percent_of_heat": 3.8}, {"branch": 1, "at": "q = (1/11, 0, 0)", "equivalent_wavevectors": 4, "frequency_cm-1": 9, "speed_km_per_s": 1.8, "lifetime_ps": 180, "percent_of_heat": 3.4}, {"branch": 3, "at": "q = (1/11, 0, 1/5)", "equivalent_wavevectors": 8, "frequency_cm-1": 21, "speed_km_per_s": 2.6, "lifetime_ps": 43, "percent_of_heat": 3.1}, {"branch": 1, "at": "q = (1/11, 0, 1/5)", "equivalent_wavevectors": 8, "frequency_cm-1": 9, "speed_km_per_s": 1.2, "lifetime_ps": 180, "percent_of_heat": 3.1}, {"branch": 2, "at": "q = (1/11, 0, 0)", "equivalent_wavevectors": 4, "frequency_cm-1": 9, "speed_km_per_s": 1.8, "lifetime_ps": 140, "percent_of_heat": 2.7}, {"branch": 2, "at": "q = (1/11, 0, 1/5)", "equivalent_wavevectors": 8, "frequency_cm-1": 14, "speed_km_per_s": 1.8, "lifetime_ps": 54, "percent_of_heat": 2.0}, {"branch": 3, "at": "q = (0, 0, 1/5)", "equivalent_wavevectors": 2, "frequency_cm-1": 14, "speed_km_per_s": 2.5, "lifetime_ps": 86, "percent_of_heat": 1.9}, {"branch": 2, "at": "q = (1/11, 1/11, 1/5)", "equivalent_wavevectors": 8, "frequency_cm-1": 13, "speed_km_per_s": 1.4, "lifetime_ps": 99, "percent_of_heat": 1.8}], "heat_capacity_weighted_anharmonic_linewidth_percent_of_frequency": 1.7, "cubic_forces_at_classical_thermal_displacements_percent_of_harmonic": 21, "four_phonon_percent_of_heat_carrying_phonons_scattering": 19, "tunnelling_percent_of_conductivity": 5}, "structure": {"cell": {"a": 6.226, "c": 12.391}, "sites": [["Ag", "1a", 0, 0, 0], ["In", "4m", 0, 0.5, 0.2494], ["Al", "1b", 0.5, 0.5, 0.5], ["Te", "4n", 0.2373, 0.2373, 0.3963], ["Te", "4n", 0.2709, 0.2709, 0.8852]], "relaxed_in": "r²SCAN+rVV10", "starting_structure": "a calculated one, made by putting other elements into a structure from the Materials Project or the Crystallography Open Database and relaxing it with the learned potential PET-OMat"}, "ground_state": {"method": "r²SCAN+rVV10", "program": "dft", "energy_above_hull_meV_per_atom": 8, "magnetic_order": "none"}, "notes_on_the_results": {"notes": ["The conductivity would be 27% higher without four-phonon scattering, and 2% lower in the relaxation-time approximation.", "Our own correction for the longest sound waves, which phono3py's mesh samples poorly, gives 11% of the conductivity.", "The grains' walls are taken to scatter every phonon. The conductivity in grains includes 0.08 W/(m K) of tunnelling, which was calculated again with the walls' scattering added to the modes' widths. The values by axis within one grain include tunnelling.", "Tunnelling isn't calculated again for the mean values without four-phonon scattering and with one isotope of each element, but is held at 0.08 W/(m K).", "By the fitted force constants, the lowest optical mode at Γ is 29 cm⁻¹, moving the atoms mostly perpendicular to c, with 56% of its kinetic energy on Te (45% on Te2 and 10% on Te1), 34% on Ag and 10% on In; and the lowest mode of the waves that double the cell, at Z, is 19 cm⁻¹, moving the atoms mostly perpendicular to c, with 62% of its kinetic energy on Te (43% on Te1 and 19% on Te2) and 32% on In. Under 40 cm⁻¹ the fit can be off by tens of cm⁻¹, and can hide a weak instability. A mode can be low because its atoms are heavy, so these shares needn't show which atom is held most loosely.", "A separate calculation of its harmonic spectrum, by frozen waves, found no imaginary mode at its own wavevectors."]}, "run_times": {"this_property": ["Drawing of randomly displaced supercells: 1 s on 4 vCPUs (AMD EPYC).", "r²SCAN+rVV10 single point, 104 runs: from 11 s (42 atoms, 6 k-points) to 48 s (70 atoms, 2×2×2 k-mesh) on 16 vCPUs, summing to 41 min.", "r²SCAN DFPT permittivity and Born charges with their ground state (14 atoms, 75 k-points, 196-point k-mesh for the density and further k-points of its own for the field's response): 2.6 min on 16 vCPUs (AMD EPYC).", "phono3py and FourPhonon, phonon Boltzmann transport with three-phonon scattering and randomly sampled four-phonon processes, after a fit of force constants to given forces (14 atoms, 605 three-phonon q-points): 5.8 min on 16 vCPUs (AMD EPYC).", "Together these used 13 vCPU-hours."]}}